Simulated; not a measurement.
{"formula": "SrLa2Cu2O6", "space_group": "I4/mmm", "property": "magnetic ground state among collinear orders", "method": {"name": "r²SCAN", "program": "dft", "known_error": "On insulators without a U in our tests, it told rightly whether a magnet has a net moment or is an antiferromagnet in 124 of 135, missed measured ordered moments by 0.4 μB on average, and gave an order to 9 of 22 that really have none. Its competing phases and elements may have used one too. Put on one zero, their energies agreed within 0.13 meV per atom in nine of ten, but about one magnetic run in fifty ended in another state."}, "notes": ["The moments are spins alone, and a site's is that within a sphere whose radius is about 0.4 of its atom's shortest bond."], "caution": "Some of these results are doubtful; see the notes after them.", "structure": {"cell": {"a": 3.845, "c": 19.876}, "sites": [["Sr", "2a", 0, 0, 0], ["La", "4e", 0, 0, 0.177], ["Cu", "4e", 0, 0, 0.4111], ["O", "4e", 0, 0, 0.2939], ["O", "8g", 0, 0.5, 0.0884]], "relaxed_in": "r²SCAN", "starting_structure": "a calculated one from the Materials Project"}, "values": {"magnetic_order": "antiferromagnetic", "kind_of_order_is_decided_in_this_method": true, "net_moment_μB_per_formula_unit": 0.0, "site_moments_μB": {"Cu": [0.49, -0.49]}, "list_of_orders": [{"order": "the ground state's order (spins opposed in all of the Cu–Cu pairs at 3.53 Å and all at 3.84 Å)", "energy_meV_per_magnetic_atom": -72}, {"order": "spins opposed in none of the Cu–Cu pairs at 3.53 Å and all at 3.84 Å", "energy_meV_per_magnetic_atom": -68}, {"order": "no moments", "energy_meV_per_magnetic_atom": 0}]}, "ground_state": {"method": "r²SCAN", "program": "dft", "energy_above_hull_meV_per_atom": 8}, "notes_on_the_results": {"notes": ["By their coarse meshes of k-points, the list's energies can be several meV off.", "Spins are opposed in all of the Cu–Cu pairs at 3.53 Å and in all at 3.84 Å. The pairs that O bridges at over 140° are Cu–O–Cu at 3.84 Å (179°), all opposed.", "This is the lowest state found from 11 collinear starts. The list's distances and energies, per Cu, are from rougher runs with fewer k-points, on the structure relaxed from parallel spins. With the two compared states relaxed and with the full k-points, this state lies 72 meV per Cu below the state without moments. In the list, the state at 0 is a metal.", "Without a U, the gap in r²SCAN of a compound with moments on an open d shell can be several times too narrow."]}}